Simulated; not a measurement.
{"formula": "CoAl2O4", "space_group": "Fd-3m", "property": "lattice thermal conductivity", "of": {"temperature_K": 300}, "method": {"name": "the phonons' Boltzmann equation with three-phonon, four-phonon and isotope scattering but none by spins, and wave-like tunnelling between branches, on forces from r²SCAN+U", "program": "The DFT code, phono3py 4.13 and FourPhonon 1.3, with our own scripts for the force constants", "known_error": "In our test of r²SCAN near 300 K on 44 crystals that are bonded in three dimensions, it lay typically 13% above single crystals' measured values and 50% above polycrystals', and one in ten was off by a factor of 2. None of those was a metal or a magnet, or held hydrogen."}, "notes": ["The crystal is taken as perfectly ordered, and any mixing of its elements on one kind of site, as in a solid solution, would usually lower the conductivity, and greatly if their masses differ widely.", "The conductivity is a mean over directions, for the perfect lattice as it is at 0 K, whether or not that survives to this temperature.", "The force constants were fitted to the forces in 44 randomly displaced supercells, with Born charges found by perturbation theory with PBEsol+U, on the crystal as relaxed in that, with a U of 3.32 eV on Co.", "The forces are those of the antiferromagnetic state that was calculated, at 0 K. Heat that the spins carry is left out, and so is their scattering of phonons. That scattering would lower the lattice's part, above all where the spins are disordered. In our test at 300 K, MnF₂, MnO and MnTe, and NiO and Fe₂O₃ with a U, came out at 0.7 to 1.4 times their measured conductivities, but Cr₂O₃ at 3.4 times.", "The strongest bonds set the cubic forces' share, which says little of a loosely held atom.", "The carriers' medians are weighted by the heat that each mode carries, and that of the free path needn't be the product of the other two. These medians follow whichever modes still carry the heat, so more scattering can raise them.", "Branches are counted from the lowest at each wavevector.", "The phonons' mesh has 729 wavevectors, and a listed mode's share of the heat is that of all its equivalent wavevectors together. The modes nearest Γ also stand for the longer waves that the mesh misses, so their shares, and those of the lowest frequencies, depend on the mesh.", "Tunnelling between branches is in the conductivity, and is left out of the shares of the heat and of the medians.", "The grains' walls are taken to scatter every phonon.", "The heat capacity and the diffusivity too are the vibrations' alone.", "Wavevectors q are in the reciprocal axes of the conventional cell.", "The remaining notes are on the crystal's structure and ground state.", "In our tests on oxides, the gap in r²SCAN with a U missed measured ones by 0.5 eV on average, and was about as often too wide as too narrow.", "r²SCAN+U can choose the wrong magnetic order, or give one to a crystal that really has none."], "structure": {"origin_choice": 2, "cell": {"a": 8.107}, "sites": [["Co", "8a", 0.125, 0.125, 0.125], ["Al", "16d", 0.5, 0.5, 0.5], ["O", "32e", 0.2647, 0.2647, 0.2647]], "relaxed_in": "r²SCAN+U (U = 2.3 eV on Co)", "starting_structure": "a calculated one from the Materials Project"}, "values": {"conductivity_W_per_m_K": 31, "isotopically_pure_conductivity_W_per_m_K": 31, "conductivity_in_100_nm_grains_W_per_m_K": 16, "frequency_below_which_heat_is_carried_in_100_nm_grains_cm-1": {"50%": 142, "90%": 363}, "percent_of_heat_by_the_lowest_three_branches_in_100_nm_grains": 64, "lattice_thermal_diffusivity_mm2_per_s": 10, "isochoric_heat_capacity_MJ_per_m3_K": 2.96, "heat_carriers": {"median_free_path_nm": 88, "median_speed_km_per_s": 4.4, "median_lifetime_ps": 17, "percent_of_heat_capacity_that_carries_half_the_heat": 1.1}, "frequency_below_which_heat_is_carried_cm-1": {"50%": 110, "90%": 310}, "percent_of_heat_by_frequency_cm-1": {"0 to 50": 9, "50 to 100": 33, "100 to 150": 32, "150 to 200": 7, "200 to 250": 2, "250 to 300": 6, "300 to 350": 5, "350 to 400": 1, "over 400": 5}, "percent_of_heat_by_branch": {"1": 26, "2": 30, "3": 24, "4": 1, "5": 1, "6": 1, "7 to 42": 18}, "modes_that_carry_the_most_heat": [{"branch": 3, "at": "q = (1/9, 1/9, 1/9)", "equivalent_wavevectors": 8, "frequency_cm-1": 74, "speed_km_per_s": 9.2, "lifetime_ps": 45, "percent_of_heat": 7.7}, {"branch": 3, "at": "q = (1/3, 1/9, 1/9)", "equivalent_wavevectors": 24, "frequency_cm-1": 129, "speed_km_per_s": 7.8, "lifetime_ps": 16, "percent_of_heat": 4.2}, {"branch": 2, "at": "q = (1/9, 1/9, 1/9)", "equivalent_wavevectors": 8, "frequency_cm-1": 35, "speed_km_per_s": 4.3, "lifetime_ps": 100, "percent_of_heat": 4.0}, {"branch": 1, "at": "q = (1/9, 1/9, 1/9)", "equivalent_wavevectors": 8, "frequency_cm-1": 35, "speed_km_per_s": 4.3, "lifetime_ps": 100, "percent_of_heat": 4.0}, {"branch": 3, "at": "q = (2/9, 2/9, 0)", "equivalent_wavevectors": 12, "frequency_cm-1": 113, "speed_km_per_s": 8.0, "lifetime_ps": 22, "percent_of_heat": 3.4}, {"branch": 3, "at": "q = (2/9, 0, 0)", "equivalent_wavevectors": 6, "frequency_cm-1": 74, "speed_km_per_s": 8.0, "lifetime_ps": 36, "percent_of_heat": 3.3}, {"branch": 1, "at": "q = (1/3, 1/9, 1/9)", "equivalent_wavevectors": 24, "frequency_cm-1": 71, "speed_km_per_s": 5.2, "lifetime_ps": 27, "percent_of_heat": 3.2}, {"branch": 2, "at": "q = (1/3, 1/9, 1/9)", "equivalent_wavevectors": 24, "frequency_cm-1": 76, "speed_km_per_s": 4.8, "lifetime_ps": 31, "percent_of_heat": 3.1}], "heat_capacity_weighted_anharmonic_linewidth_percent_of_frequency": 0.77, "cubic_forces_at_classical_thermal_displacements_percent_of_harmonic": 12, "four_phonon_percent_of_heat_carrying_phonons_scattering": 3, "tunnelling_percent_of_conductivity": 3}, "ground_state": {"method": "r²SCAN+U", "program": "dft", "energy_above_hull_meV_per_atom": 0, "magnetic_order": "antiferromagnetic"}, "notes_on_the_results": {"notes": ["The conductivity would be 3% higher without four-phonon scattering, and unchanged in the relaxation-time approximation.", "Our own correction for the longest sound waves, which phono3py's mesh samples poorly, gives 12% of the conductivity.", "Tunnelling isn't calculated again for the mean values without four-phonon scattering, with one isotope of each element and in grains, but is held at 1.0 W/(m K).", "By the fitted force constants, the lowest optical mode at Γ is 205 cm⁻¹, with 91% of its kinetic energy on Co; and the lowest mode of the waves that double the cell, at L, is 120 cm⁻¹, moving the atoms mostly across the wavevector, with 37% of its kinetic energy on Co, 33% on O and 30% on Al.", "A separate calculation of its harmonic spectrum, by frozen waves, found no imaginary mode at its own wavevectors."]}, "run_times": {"this_property": ["Drawing of randomly displaced supercells: 1 s on 4 vCPUs (AMD EPYC).", "r²SCAN+U single point, 48 runs (spin-polarised): from 9 s (42 atoms, 9 k-points) to 32 s (70 atoms, 12 k-points) on 16 vCPUs (AMD EPYC), summing to 16 min.", "PBEsol+U single point, 5 runs (14 atoms, spin-polarised): from 4 s to 9 s (both of those: 4×4×4 k-mesh) on 4 vCPUs, summing to 30 s.", "PBEsol+U search for the lowest filling of the orbitals, 2 runs (14 atoms, 16 k-points, spin-polarised, light settings): 1 to 7 s each on 4 vCPUs.", "PBEsol+U relaxation (14 atoms, 4×4×4 k-mesh, spin-polarised, 4 steps): 8 s on 4 vCPUs (Intel Xeon Platinum 8488C).", "PBEsol+U single point with band energies, 2 runs (14 atoms, 7×7×7 k-mesh, spin-polarised): 8 s (bands at 34 k-points) and 13 s (bands at 13 k-points) on 16 vCPUs (Intel Xeon).", "PBEsol+U single point with band energies (14 atoms, 7×7×7 k-mesh, bands at 20 k-points, spin-polarised): 8 s on 4 vCPUs (AMD EPYC).", "PBEsol+U DFPT permittivity and Born charges with their ground state (14 atoms, 4×4×4 k-mesh, 4×4×4 k-mesh for the field's response in a reduced basis, 8×8×8 k-mesh for the sum of the electric susceptibility, spin-polarised): 93 s on 4 vCPUs (AMD EPYC).", "phono3py and FourPhonon, phonon Boltzmann transport with three-phonon scattering and randomly sampled four-phonon processes, after a fit of force constants to given forces (14 atoms, 729 three-phonon q-points): 2.0 min on 16 vCPUs (AMD EPYC).", "Together these used 5.2 vCPU-hours."]}}